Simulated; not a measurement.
{"formula": "K2TlGa3F12", "space_group": "R-3m", "property": "Bader charges", "method": {"name": "r²SCAN, with Bader's analysis of the density", "program": "our DFT code", "known_error": "In our tests on over 100 crystals, our DFT code's and VASP's mean charges of an element differed by 0.01 e in the median, and by about 0.3 e at most, in perchlorates, where our DFT code's match a calculation with all the electrons."}, "notes": ["A Bader charge is not an oxidation state: in a salt it's usually smaller, and in an alloy it also counts how the atoms share the space.", "Our own script averages the atoms' charges, and gives any maximum of the density on a bond between two like atoms of a non-metal or metalloid to those atoms.", "The values leave out spin–orbit coupling.", "The remaining notes are on the crystal's structure and ground state.", "Without spin–orbit coupling, the gap in r²SCAN of a halide of Tl or Pb is typically about 10% too narrow."], "values": {"mean_charges_e": {"K": 0.93, "Tl": 0.9, "Ga": 2.2, "F": -0.78}, "mean_basin_volumes_Å3": {"K": 23.0, "Tl": 25.6, "Ga": 6.5, "F": 15.2}}, "structure": {"cell": {"a": 7.319, "c": 17.86}, "sites": [["K", "6c", 0, 0, 0.3752], ["Tl", "3a", 0, 0, 0], ["Ga", "9d", 0.5, 0, 0.5], ["F", "18h", 0.1282, 0.8718, 0.1488], ["F", "18h", 0.1374, 0.8626, 0.7335]], "relaxed_in": "r²SCAN", "starting_structure": "a calculated one from the Alexandria database"}, "ground_state": {"method": "r²SCAN", "program": "our DFT code", "energy_above_hull_meV_per_atom": 30, "magnetic_order": "none"}, "run_times": {"this_property": ["Our DFT code, r²SCAN single point with Bader charges (18 atoms, 5×5×5 k-mesh): 25 s on 4 vCPUs (Intel Xeon)."]}}